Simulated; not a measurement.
{"formula": "La4In3Si", "space_group": "Pmm2", "property": "magnetic moments under pressure", "method": {"name": "r²SCAN, from cells of slightly less and more volume with the shape and atoms relaxed, at 0 K", "program": "dft", "known_error": "In our tests of r²SCAN on three strongly magnetic metals, the net moment's fall with pressure was within 12% of the measured one in two of them, but three times too small in YFe₂, and in 29 crystals whose d ln m/d ln V was 1 or more, another meta-GGA found no magnetic order in half, and typically differed by a factor of two in the rest."}, "notes": ["The remaining notes are on the crystal's structure and ground state.", "r²SCAN can give a metal moments that are too large, or that the real one lacks, and can choose the wrong order."], "caution": "The crystal's structure or ground state is in some doubt; see the notes after the results.", "values": {"log_moment_slope_with_log_volume": -0.16, "hydrostatic_bulk_modulus_GPa": 52.6}, "structure": {"cell": {"a": 4.436, "b": 4.756, "c": 11.907}, "sites": [["La", "1a", 0, 0, 0], ["La", "1b", 0, 0.5, 0.4974], ["La", "1c", 0.5, 0, 0.268], ["La", "1d", 0.5, 0.5, 0.7888], ["In", "1a", 0, 0, 0.716], ["In", "1b", 0, 0.5, 0.2061], ["In", "1c", 0.5, 0, 0.559], ["Si", "1d", 0.5, 0.5, 0.063]], "relaxed_in": "r²SCAN", "starting_structure": "a guess, made by putting other elements into a known structure and scaling its cell"}, "ground_state": {"method": "r²SCAN", "program": "dft", "energy_above_hull_meV_per_atom": 34, "magnetic_order": "antiferromagnetic", "kind_of_order_is_decided_in_this_method": false}, "notes_on_the_results": {"notes": ["With 2% less and more volume (steps of 0.02 in ln V), and the shape and atoms relaxed, in the same magnetic order, the pressure changes by +1.09 and −1.01 GPa, which is a bulk modulus of 52.6 GPa. Each 1% of volume changes a by 0.33%, b by 0.37% and c by 0.31%.", "The integral of the spin density's size, which is 0.23 μB per atom, changes by +0.29% when squeezed and by −0.33% when stretched, so d ln m/d ln V is −0.16.", "The remaining notes are on the crystal's structure and ground state.", "The magnetic order is undecided, since the lowest states are too close to rank with confidence."]}, "run_times": {"this_property": ["r²SCAN relaxation in a fixed cell, 8 runs (16 atoms, 216 k-points, spin-polarised): from 85 s to 3.1 min (both of those: 2 steps) on 16 vCPUs, summing to 19 min."]}}